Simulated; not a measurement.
{"what": "The passage of one Mn atom through monolayer 1H-WSe₂ with two neighbouring Se vacancies in the upper face.", "series": ["Metals through monolayer 1H-WSe₂ with two neighbouring Se vacancies in the upper face (the metal changes)", "Mn through openings in monolayer 1H-WSe₂ (the opening changes)"], "method": "Plane-wave PAW DFT in our DFT code, with a smooth cutoff about 480 eV, Gaussian smearing of 0.01 eV, a dipole correction and a search for lower electronic states at each minimum and top. Structures, and every value that names no other method, are from r²SCAN+rVV10 on Γ alone, at its own lattice constant. The values of HSE06+rVV10, rev-vdW-DF2, RPBE are single points at those structures, and not their own minima or saddles. HSE06's rVV10 has our DFT code's own fitted damping. RPBE has no dispersion. Each value under energies includes the change that r²SCAN+rVV10 gave on a Γ-centred 3×3 k-mesh. The periodic cell is neutral, with one guest, and the sheet free-standing, with no substrate, metal film or field. Energies are static, with no zero-point or thermal terms, and with collinear spin and no spin–orbit coupling.", "search": "The learned potential PET-MAD-S 1.6 proposed the structures: it dropped the atom on up to ten spots of each face (or of one, where they're alike) and put it at 16 random places in the sheet, all within 2.3 Å of the defect's middle, and relaxed 14 ways through, of which 2 had their minima relaxed in DFT. The minima and tops given here were then relaxed in r²SCAN+rVV10, with every atom free and the cell fixed, the tops by a climbing elastic band. The atom was also dropped into the widest channel, and straight over the potential's best landing, in r²SCAN+rVV10 itself. The path is the lowest over all those hops, which may be joined through copies by symmetry. Hops that looked far lower than the highest weren't climbed. No path was tried on which the atom stays behind in place of one of the sheet's, so a lower route may exist.", "lab_check": "The barriers are unchecked, as we found no measured one for a metal's passage through a known opening. Against related measurements, mostly on supported sheets or bulk crystals, r²SCAN+rVV10 missed two of our marks. Taking a top under the free atom's energy plus 0.3 eV as passable, it gave 4 of 5 reported outcomes (3 of them inferred with DFT's help), but not the only one that was blocked, Au at bilayer silica. For K on graphene it gave a binding 46% (0.46 eV) stronger, and a height just over 7% lower, than those on graphite, against marks of 25% and 7%. It met our marks on 6 bond lengths in graphene's holes (1.2% off on average; 4 are EXAFS fits of N-doped carbon powders) and on adatoms' sites and magnetism (5 of 6 right, but not Co's site).", "known_errors": "The search can miss a lower path or minimum. A second one, with other random starts and twice the effort, moved 5 of 58 random cases' barriers by over 0.1 eV: one down by 0.4 eV (53%), and four up by 8 to 14%. Another learned potential led DFT to a barrier over 0.1 eV lower in 2 of 27 (by 4 to 5%), and to such a deeper minimum in 1 of 28 (by 7% of its binding). Cells about twice as large moved 10 barriers by 0.05 eV on average (1.5% of their mean, but 45% of the smallest), and their binding energies by up to 7%, though the cases that depend most on the k-mesh weren't among them. In 4 cases VASP, on the same structures, differed by up to 0.02 eV in the barrier (at most 8%) and up to 0.13 eV in the binding energy (29% of that one).", "definitions": "A minimum counts if the guest has pulled none of the sheet's atoms from its place and lies within 3.1 Å of the defect's axis, or else only where no other was found. A landing is the lowest such one that an atom dropped from that side relaxed into, which can lie within the sheet, or at which the proposed paths stopped at over 2.2 Å from the middle on that side, if the way from there has the same top. A barrier is the path's top over that landing, so it leaves out the energy to get away again afterwards. The binding energy is the free atom's and the empty sheet's, less that of the deepest minimum that counts, which needn't lie on the path. A height is over the sheet's middle plane, as that lies about the atom. The solid metal is Mn started in its antiferromagnetic γ form, which in r²SCAN+rVV10 slides to bcc.", "empty_sheet": {"cell": "W27Se52", "unstrained_lattice_constant_A": 3.299, "faces_are_alike": false, "widest_straight_channel_radius_to_the_nuclei_A": 1.67, "cell_moment_muB": {"r²SCAN+rVV10": 0.0, "HSE06+rVV10": 0.0, "rev-vdW-DF2": 0.0, "RPBE": 0.0}, "highest_filled_and_lowest_empty_level_from_the_upper_vacuum_eV": {"r²SCAN+rVV10": [-5.39, -4.25], "HSE06+rVV10": [-5.62, -4.1]}, "about": "This is the lowest form that was found from starts near the plain cut. One whose atoms have hopped to other sites could be lower.", "largest_move_as_the_opening_relaxed_A": 0.35}, "free_atom_moment_muB": {"r²SCAN+rVV10": 5.0, "HSE06+rVV10": 5.0, "rev-vdW-DF2": 5.0, "RPBE": 5.0}, "energies": {"barrier_from_above_eV": {"r²SCAN+rVV10": 3.23, "HSE06+rVV10": 3.59, "rev-vdW-DF2": 2.93, "RPBE": 2.97}, "barrier_from_below_eV": {"r²SCAN+rVV10": 1.01, "HSE06+rVV10": 1.46, "rev-vdW-DF2": 0.32, "RPBE": 0.57}, "binding_energy_eV": {"r²SCAN+rVV10": 3.38, "HSE06+rVV10": 3.05, "rev-vdW-DF2": 3.36, "RPBE": 2.76}, "top_over_the_free_atom_eV": {"r²SCAN+rVV10": -0.15, "HSE06+rVV10": 0.54, "rev-vdW-DF2": -0.43, "RPBE": 0.21}, "deepest_minimum_over_the_solid_metal_eV": {"r²SCAN+rVV10": 0.07}, "top_over_the_solid_metal_eV": {"r²SCAN+rVV10": 3.3}, "deepest_minimum_over_an_adatom_on_the_perfect_sheet_eV": {"r²SCAN+rVV10": -2.87, "HSE06+rVV10": -2.78, "rev-vdW-DF2": -3.0, "RPBE": -2.85}, "top_over_an_adatom_on_the_perfect_sheet_eV": {"r²SCAN+rVV10": 0.36, "HSE06+rVV10": 0.81, "rev-vdW-DF2": -0.07, "RPBE": 0.12}}, "agreement": {"barrier_from_above": "The 4 functionals span 0.66 eV (20% of r²SCAN+rVV10's value), and agree on the sign.", "binding_energy": "The 4 functionals span 0.62 eV (18% of r²SCAN+rVV10's value), and agree on the sign.", "top_over_the_free_atom": "The 4 functionals span 0.97 eV (647% of r²SCAN+rVV10's value), and differ in sign."}, "rates": {"about": "log₁₀ of the passages a second of an atom at the upper landing, by Arrhenius's law with an assumed, and not calculated, attempt frequency of 10¹³ per second. It leaves out getting away on the far side, and the atom's leaving by easier ways.", "at_100_C": {"r²SCAN+rVV10": -30.6, "HSE06+rVV10": -35.5, "rev-vdW-DF2": -26.6, "RPBE": -27.1, "spread_in_decades": 8.9}, "at_400_C": {"r²SCAN+rVV10": -11.2, "HSE06+rVV10": -13.9, "rev-vdW-DF2": -8.9, "RPBE": -9.2, "spread_in_decades": 4.9}}, "landing_from_above": {"height_A": 1.83, "nearest_neighbours_A": {"W": [2.61, 2.63, 2.66]}, "guest_hirshfeld_moment_muB": 3.85, "guest_bader_charge_e": 0.54, "largest_move_of_a_sheet_atom_A": 0.12, "cell_moment_muB": {"r²SCAN+rVV10": 3.0, "HSE06+rVV10": 3.0, "rev-vdW-DF2": 3.0, "RPBE": 3.0}, "highest_filled_and_lowest_empty_level_from_the_upper_vacuum_eV": {"r²SCAN+rVV10": [-5.13, -4.0], "HSE06+rVV10": [-5.36, -3.86]}}, "landing_from_below": {"height_A": -3.41, "nearest_neighbours_A": {"Se": [2.62, 2.62, 2.62]}, "guest_hirshfeld_moment_muB": 5.38, "guest_bader_charge_e": 0.72, "largest_move_of_a_sheet_atom_A": 0.13, "cell_moment_muB": {"r²SCAN+rVV10": 7.0, "HSE06+rVV10": 7.0, "rev-vdW-DF2": 5.0, "RPBE": 5.0}, "highest_filled_and_lowest_empty_level_from_the_upper_vacuum_eV": {"r²SCAN+rVV10": [-4.69, -4.23], "HSE06+rVV10": [-4.93, -4.08]}}, "top_of_the_path": {"height_A": -1.96, "nearest_neighbours_A": {"Se": [2.28, 2.29, 2.47], "W": [2.31]}, "guest_hirshfeld_moment_muB": 3.42, "guest_bader_charge_e": 0.76, "sheet_bonds_opened": ["Se–W from 2.49 to 3.49 Å", "Se–W from 2.51 to 3.40 Å"], "largest_move_of_a_sheet_atom_A": 0.73, "cell_moment_muB": {"r²SCAN+rVV10": 3.0, "HSE06+rVV10": 3.0, "rev-vdW-DF2": 3.0, "RPBE": 3.0}, "highest_filled_and_lowest_empty_level_from_the_upper_vacuum_eV": {"r²SCAN+rVV10": [-5.08, -4.51], "HSE06+rVV10": [-5.43, -4.41]}, "energy_of_bending_the_sheet_alone_eV": 4.3}, "path": {"about": "From above to below, in r²SCAN+rVV10, without the finer mesh. Energies count from the landing from above, and the images' include the smearing's entropy.", "steps": [{"minimum_eV": 0.0, "height_A": 1.83, "nearest_neighbours_A": {"W": [2.61, 2.63, 2.66]}}, {"hop": "climbed", "top_eV": 2.75, "images_height_A": [1.83, 1.58, 1.11, 0.63, 0.27, -0.03, -0.34, -0.33, -0.46], "images_eV": [0.0, 0.33, 1.4, 2.14, 2.62, 2.75, 2.63, 2.56, 2.6], "images_cell_moment_muB": [3.0, 3.0, 3.0, 1.0, 1.0, 1.0, 1.0, 3.0, 1.0]}, {"minimum_eV": 2.6, "height_A": -0.46, "nearest_neighbours_A": {"Se": [2.33, 2.38, 2.51, 2.54], "W": [2.41, 2.88, 3.05, 3.07]}}, {"hop": "climbed", "top_eV": 3.21, "images_height_A": [-0.46, -0.72, -1.12, -1.58, -1.96, -2.54, -3.41], "images_eV": [2.6, 2.57, 2.65, 2.99, 3.21, 2.64, 2.22], "images_cell_moment_muB": [1.0, 3.0, 3.0, 3.0, 3.0, 3.0, 5.0]}, {"minimum_eV": 2.21, "height_A": -3.41, "nearest_neighbours_A": {"Se": [2.62, 2.62, 2.62]}}], "crosses_this_far_from_the_axis_A": 1.8}, "structures": {"about": "Cartesian positions in Å, from r²SCAN+rVV10, of the guest and of 24 of the sheet's atoms about its way.", "cell": [[14.846, 8.572, 0.0], [-14.846, 8.572, 0.0], [0.0, 0.0, 17.0]], "empty": ["W 2.30 -0.55 -0.15", "Se 3.95 -1.41 1.60", "Se 4.11 -1.41 -1.70", "Se -3.97 1.44 1.63", "Se -4.11 1.45 -1.69", "W -0.72 -0.41 -0.25", "Se 0.80 -1.45 -1.93", "W -2.35 2.32 -0.11", "Se -0.86 1.42 -1.93", "Se -2.41 4.18 1.62", "Se -2.49 4.28 -1.70", "W 0.68 2.27 -0.15", "Se 2.18 1.26 1.59", "Se 2.45 1.41 -1.73", "Se 0.75 4.13 1.60", "Se 0.83 4.26 -1.70", "W -2.40 -3.26 -0.02", "Se -0.74 -4.16 1.63", "Se -0.80 -4.28 -1.69", "W 0.84 -3.19 -0.11", "Se 2.41 -4.18 1.62", "W -4.03 -0.44 -0.02", "Se -2.20 -1.27 1.57", "Se -2.45 -1.41 -1.76"], "landing_from_above": ["Mn -0.82 1.22 1.66", "W 2.32 -0.56 -0.15", "Se 3.96 -1.42 1.60", "Se 4.12 -1.41 -1.70", "Se -4.00 1.43 1.65", "Se -4.14 1.42 -1.70", "W -0.69 -0.53 -0.27", "Se 0.86 -1.47 -1.99", "W -2.44 2.37 -0.11", "Se -0.84 1.42 -1.85", "Se -2.43 4.22 1.63", "Se -2.48 4.32 -1.71", "W 0.76 2.31 -0.14", "Se 2.22 1.25 1.62", "Se 2.49 1.39 -1.73", "Se 0.76 4.16 1.62", "Se 0.83 4.30 -1.71", "W -2.41 -3.27 -0.03", "Se -0.73 -4.16 1.61", "Se -0.81 -4.29 -1.70", "W 0.83 -3.20 -0.14", "Se 2.41 -4.18 1.60", "W -4.04 -0.46 -0.01", "Se -2.22 -1.29 1.61", "Se -2.48 -1.43 -1.77"], "landing_from_below": ["Mn -0.90 -0.51 -3.64", "W 2.30 -0.57 -0.16", "Se 3.94 -1.42 1.60", "Se 4.13 -1.41 -1.70", "Se -3.97 1.46 1.61", "Se -4.16 1.46 -1.71", "W -0.62 -0.36 -0.31", "Se 0.87 -1.52 -1.98", "W -2.39 2.38 -0.15", "Se -0.88 1.51 -1.98", "Se -2.42 4.19 1.61", "Se -2.52 4.33 -1.72", "W 0.66 2.27 -0.16", "Se 2.15 1.24 1.58", "Se 2.46 1.42 -1.73", "Se 0.74 4.12 1.60", "Se 0.84 4.28 -1.70", "W -2.38 -3.29 -0.03", "Se -0.72 -4.17 1.61", "Se -0.81 -4.33 -1.71", "W 0.86 -3.26 -0.15", "Se 2.42 -4.19 1.61", "W -4.04 -0.41 -0.03", "Se -2.14 -1.23 1.50", "Se -2.46 -1.42 -1.75"], "top_of_the_path": ["Mn -1.17 -0.24 -2.20", "W 2.38 -0.52 -0.16", "Se 3.95 -1.40 1.63", "Se 4.18 -1.42 -1.70", "Se -3.89 1.42 1.49", "Se -4.12 1.46 -1.77", "W -0.42 -0.58 -0.04", "Se 0.94 -1.51 -1.96", "W -2.29 2.38 -0.26", "Se -0.78 2.00 -2.36", "Se -2.39 4.14 1.56", "Se -2.53 4.39 -1.73", "W 0.67 2.34 -0.24", "Se 2.13 1.30 1.55", "Se 2.49 1.45 -1.75", "Se 0.75 4.13 1.57", "Se 0.90 4.39 -1.71", "W -2.45 -3.33 -0.08", "Se -0.77 -4.15 1.61", "Se -0.80 -4.32 -1.70", "W 0.84 -3.23 -0.11", "Se 2.41 -4.18 1.64", "W -4.08 -0.48 -0.15", "Se -2.26 -1.32 1.47", "Se -2.88 -1.74 -2.07"]}, "run_times": ["relaxation with r²SCAN+rVV10 in our DFT code (3 atoms): 8 s on 8 vCPUs (AMD EPYC).", "starting structures, relaxed by the learned potential PET-MAD-S 1.6 (79 atoms): 58 s on 4 vCPUs (AMD EPYC).", "r²SCAN+rVV10 relaxations in our DFT code, with searches for lower electronic states, 31 runs (79 to 80 atoms): 139 to 1,088 s each on 16 vCPUs (AMD EPYC).", "a search for resting places and paths, by the learned potential PET-MAD-S 1.6 (80 atoms): 991 s on 8 vCPUs (Intel Xeon).", "r²SCAN+rVV10 climbing elastic band in our DFT code, with a search for lower electronic states at its top, 3 runs (80 atoms): 1,155 to 6,861 s each on 16 vCPUs (AMD EPYC, Intel Xeon).", "single points in our DFT code, with searches for lower electronic states, by r²SCAN+rVV10, rev-vdW-DF2, RPBE, 5 runs (1 to 80 atoms): 38 to 2,052 s each on 16 vCPUs (AMD EPYC, Intel Xeon).", "HSE06+rVV10 single point in our DFT code, started from r²SCAN+rVV10's, with searches for lower electronic states, 3 runs (80 atoms): 2,006 to 2,984 s each on 16 vCPUs (Intel Xeon).", "single points in our DFT code, with searches for lower electronic states, by r²SCAN+rVV10 (79 atoms): 839 s on 16 vCPUs (Intel Xeon).", "HSE06+rVV10 single point in our DFT code, started from r²SCAN+rVV10's, with searches for lower electronic states, 2 runs (1 to 79 atoms): 14 to 42 s each on one H200.", "r²SCAN+rVV10 relaxation of the solid metal in our DFT code (2 atoms): 13 s on 8 vCPUs (AMD EPYC)."]}